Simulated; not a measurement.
{"title": "Ligand exchange on a hydrogen-ended face, on Si(100)-(2×1), with one H on each dimer atom: Ni(iPr-amd)₂ binds at Si–H and loses iPr-amd as HiPr-amd", "sort": "ligand exchange on a hydrogen-ended face", "process": "Steps of this sort occur in a precursor's half-cycle of atomic layer deposition. These molecules and this surface are one of many combinations that were calculated for comparison, and need not be a working process.", "equation": "Si–H* + Ni(iPr-amd)₂ → Si–Ni(iPr-amd)* + HiPr-amd", "notation": "A star marks what is bound to the surface. iPr-amd is N,N'-diisopropylacetamidinato.", "surface": "Si(100)-(2×1), with one H on each dimer atom", "molecules": ["Ni(iPr-amd)₂, bis(N,N'-diisopropylacetamidinato)nickel", "HiPr-amd, N,N'-diisopropylacetamidine"], "series": [{"series": "on several surfaces: Ni(iPr-amd)₂ binds at X–H and loses iPr-amd as HiPr-amd", "what_changes": "the surface", "here": "Si(100)-(2×1), with one H on each dimer atom"}, {"series": "on Si(100)-(2×1), with one H on each dimer atom: M(iPr-amd)₂ binds at Si–H and loses iPr-amd as HiPr-amd", "what_changes": "the central atom M", "here": "Ni"}, {"series": "on Si(100)-(2×1), with one H on each dimer atom: NiL₂ binds at Si–H and loses L as HL", "what_changes": "the ligand L", "here": "iPr-amd"}], "method": {"slab": "The slab was cut from the bulk crystal, with 7 atomic layers and an H-capped back. The lowest 2 layers and their H are held. The cell has r²SCAN+rVV10's own lattice constants. This is the flat monohydride, whereas a wafer that was last cleaned in HF is rougher and richer in H. For this record DFT relaxed all but the 32 held atoms of the slab's 80 (Si₅₆H₂₄), in a periodic cell of 10.87 by 10.87 Å at 90° (1.18 nm²) that is 30 Å high.", "dft": "Plane-wave PAW DFT in our DFT code, with a cutoff of 510 eV (around which the plane waves fade out), a 2×2 mesh of k-points shifted from Γ by 0.5 and 0.5 of a step, Gaussian smearing of 0.01 eV and a dipole correction. Each gas is one molecule in a box, at the same cutoff. Structures were converged on r²SCAN+rVV10's own forces, to 0.03 eV/Å unless a doubt says otherwise, by our optimiser, in which a learned potential only chooses the next point. Each energy is then a single point with a search for lower electronic states, magnetic ones included. The values in HSE06-D3(BJ), rev-vdW-DF2 and RPBE are such single points on r²SCAN+rVV10's structures, and not those methods' own minima or saddles. RPBE has no dispersion term, so can put a state that dispersion binds, as it does a large adsorbed molecule, far too high.", "search": "Paths were searched with the potential PET-MAD (PET-MAD-S 1.6, learned from r²SCAN without spin), with D3(BJ) added. From 2 choices of reacting atoms it relaxed 286 poses with the bonds half made, tried to climb from 33 of them to saddles, and drove the bonds from 20 other starts, and found 39 paths, repeats included. A second learned potential made 173 further searches for saddles and relaxed 200 poses of the adsorbed gas. The path that is given began as the second potential's proposal. 5 of the lowest paths were then tried in DFT. The record gives one that runs downhill from the gas if there is one, and otherwise the lowest, preferring those without side reactions. Each saddle has a negative curvature in DFT, and was followed down on both sides. A lower path, or another reaction altogether, may exist. Any barrier between the gas and the path's start wasn't searched for in DFT.", "zero_point_terms": "They are harmonic, from the vibrations of 16 atoms at and around the reacting bonds, with all the others held. Each is for r²SCAN+rVV10's own states, and needn't suit a method whose value is between others. None is given for a value whose free molecule isn't wholly among those atoms.", "warnings": "The optimiser's points go through the program's interface for dynamics, which can warn of a trajectory's energy whenever the search jumps to an unrelated structure. A real change of electronic state at a given structure shows against its single point, and is then listed as a doubt."}, "known_errors": ["This sort of step hasn't been checked against measurements. Where 17 of our saddles' energies from the gas were set against experiments, mostly for small molecules on silicon and metals, r²SCAN+rVV10 was off by 0.38 eV on average (70% of their mean size), and too low in 16. On the same structures the error was 0.30 eV (55%) in rev-vdW-DF2, 0.28 eV (51%) in RPBE.", "In 97 random steps of this kind, searched with one potential, a second search with twice the tries found a path more than 0.1 eV lower, or one with no barrier, in 16, where barriers averaged 0.9 eV. Three slower ones hadn't ended, and neither search can find a mechanism that wasn't among its routes.", "On our structures, mostly of non-metals, VASP's single points repeated 133 of r²SCAN+rVV10's barriers to 0.008 eV on average (1% of their mean size), and 159 reaction energies to 0.012 eV (1%). A finer k-mesh moved such values by under 0.01 eV on average (under 1%), and by 0.17 eV at most.", "Energies are electronic ones, extrapolated to no smearing, with no zero-point, thermal or entropy terms and no spin–orbit coupling. They hold for this slab and coverage, and the slab's size wasn't varied for this case."], "doubts": ["Some of these results are doubtful; see the notes after them."], "reacting_bonds": {"site_and_mechanism": "at a SiH bonded to three Si, with that group's own hydrogen", "bonds_to_form": ["H79–N85", "Ni81–Si55"], "bonds_to_break": ["Si55–H79"], "bonds_free_to_break_or_stay": ["Ni81–N85", "Ni81–N88"]}, "outcome": "One saddle was found on the path. The path's largest rise is from the path's end to the products apart.", "values": [{"quantity": "barrier", "definition": "The energy of the saddle less that of the adsorbed complex. The path itself starts 0.20 eV above the latter, and no barrier between those two was calculated.", "eV": {"r²SCAN+rVV10": 0.77, "HSE06-D3(BJ)": 0.74, "rev-vdW-DF2": 1.3, "RPBE": 1.93}, "agreement": "The slab's 3 methods with dispersion span 0.56 eV, or 73% of r²SCAN+rVV10's value.", "zero_point_term_to_add_eV": {"r²SCAN+rVV10": -0.08}}, {"quantity": "saddle's energy from the gas", "definition": "The energy of the saddle less that of the reactants apart. It's negative where the saddle lies below the gas's level.", "eV": {"r²SCAN+rVV10": -0.3, "HSE06-D3(BJ)": -0.32, "rev-vdW-DF2": -0.32, "RPBE": 2.7}, "agreement": "The slab's 3 methods with dispersion agree on the sign, and span 0.02 eV, or 7% of r²SCAN+rVV10's value. RPBE, without dispersion, has the opposite sign to r²SCAN+rVV10."}, {"quantity": "reverse barrier", "definition": "The energy of the saddle less that of the path's end.", "eV": {"r²SCAN+rVV10": 1.0, "HSE06-D3(BJ)": 1.05, "rev-vdW-DF2": 1.0, "RPBE": 1.12}, "agreement": "The slab's 3 methods with dispersion span 0.05 eV, or 5% of r²SCAN+rVV10's value.", "zero_point_term_to_add_eV": {"r²SCAN+rVV10": -0.2}}, {"quantity": "largest rise", "definition": "Each method's own largest rise from one state to a later one, between the reactants and the products, among the states that it calculated. In r²SCAN+rVV10 it's from the path's end to the products apart.", "eV": {"r²SCAN+rVV10": 0.88, "HSE06-D3(BJ)": 1.26, "rev-vdW-DF2": 1.3, "RPBE": 2.7}, "agreement": "The slab's 3 methods with dispersion span 0.42 eV, or 48% of r²SCAN+rVV10's value."}, {"quantity": "adsorption energy", "definition": "The energy of the adsorbed complex less that of the reactants apart. It's negative where the gas binds, before it reacts. Only places near the reacting sites were searched.", "eV": {"r²SCAN+rVV10": -1.07, "HSE06-D3(BJ)": -1.06, "rev-vdW-DF2": -1.62, "RPBE": 0.77}, "agreement": "The slab's 3 methods with dispersion agree on the sign, and span 0.56 eV, or 52% of r²SCAN+rVV10's value. RPBE, without dispersion, has the opposite sign to r²SCAN+rVV10."}, {"quantity": "reaction energy", "definition": "The energy of the products apart less that of the reactants apart. It's negative where the step releases energy. The surface after was relaxed from this path's end, and may not be in its lowest form.", "eV": {"r²SCAN+rVV10": -0.43, "HSE06-D3(BJ)": -0.12, "rev-vdW-DF2": -1.07, "RPBE": -0.15}, "agreement": "The slab's 3 methods with dispersion agree on the sign, and span 0.95 eV, or 221% of r²SCAN+rVV10's value. RPBE, without dispersion, has the same sign as r²SCAN+rVV10."}, {"quantity": "reaction energy to the lowest product found", "definition": "The same equation's energy, to the lowest product of a separate search over sites and conformers, which a learned potential proposed and DFT relaxed. No path to that product was calculated. This case's series take this value. Its route or site, before it relaxed: at a SiH bonded to three Si, with that group's own hydrogen. In it Si55 is bonded to Ni81, Si54, Si47 and Si42; Ni81 is bonded to H78, N115, N112, Si55, C113 and Si54.", "eV": {"r²SCAN+rVV10": -0.54, "HSE06-D3(BJ)": -0.25, "rev-vdW-DF2": -1.21, "RPBE": -0.47}, "agreement": "The slab's 3 methods with dispersion agree on the sign, and span 0.96 eV, or 178% of r²SCAN+rVV10's value. RPBE, without dispersion, has the same sign as r²SCAN+rVV10."}, {"quantity": "reaction energy before anything leaves", "definition": "The energy of the path's end less that of the reactants apart.", "eV": {"r²SCAN+rVV10": -1.3, "HSE06-D3(BJ)": -1.37, "rev-vdW-DF2": -1.31, "RPBE": 1.59}, "agreement": "The slab's 3 methods with dispersion agree on the sign, and span 0.07 eV, or 5% of r²SCAN+rVV10's value. RPBE, without dispersion, has the opposite sign to r²SCAN+rVV10."}, {"quantity": "desorption energy of what leaves", "definition": "The energy of the products apart less that of the path's end. It includes the surface's relaxation afterwards, and no barrier to it was searched for.", "eV": {"r²SCAN+rVV10": 0.88, "HSE06-D3(BJ)": 1.26, "rev-vdW-DF2": 0.24, "RPBE": -1.74}, "agreement": "The slab's 3 methods with dispersion agree on the sign, and span 1.02 eV, or 116% of r²SCAN+rVV10's value. RPBE, without dispersion, has the opposite sign to r²SCAN+rVV10."}], "rate_constants": {"about": "log₁₀ of rates in s⁻¹ over one saddle at one site, by harmonic transition-state theory. Each takes its method's energies, and r²SCAN+rVV10's quantum vibrations of the atoms that the zero-point terms cover, with those under 50 cm⁻¹ raised to that. The spread is that of the methods with dispersion. It isn't the whole error, since tunnelling, other paths, anharmonic motion and the other atoms' entropy are left out. None is given where a barrier is too low for the theory, or from a molecule that the method binds by under 3kT. They haven't been checked against measurements, and aren't rates of growth or etching.", "tables": [{"of": "From the adsorbed complex over the saddle. The molecule can desorb instead, so this doesn't rank gases by how readily they react. Another stretch of the step rises by more than this barrier, so the whole step can be slower.", "rates": [{"celsius": 100, "log10_per_second": {"r²SCAN+rVV10": 3.6, "HSE06-D3(BJ)": 4.0, "rev-vdW-DF2": -3.6, "RPBE": null}, "spread_in_decades": 7.6}, {"celsius": 200, "log10_per_second": {"r²SCAN+rVV10": 5.6, "HSE06-D3(BJ)": 5.9, "rev-vdW-DF2": -0.1, "RPBE": null}, "spread_in_decades": 6.0}, {"celsius": 300, "log10_per_second": {"r²SCAN+rVV10": 6.9, "HSE06-D3(BJ)": 7.2, "rev-vdW-DF2": 2.2, "RPBE": null}, "spread_in_decades": 5.0}, {"celsius": 400, "log10_per_second": {"r²SCAN+rVV10": 7.9, "HSE06-D3(BJ)": 8.0, "rev-vdW-DF2": 3.8, "RPBE": null}, "spread_in_decades": 4.2}]}, {"of": "Backwards from the path's end over the saddle. The molecule can desorb instead, so this doesn't rank gases by how readily they react.", "rates": [{"celsius": 100, "log10_per_second": {"r²SCAN+rVV10": 1.8, "HSE06-D3(BJ)": 1.1, "rev-vdW-DF2": 1.9, "RPBE": null}, "spread_in_decades": 0.8}, {"celsius": 200, "log10_per_second": {"r²SCAN+rVV10": 4.2, "HSE06-D3(BJ)": 3.6, "rev-vdW-DF2": 4.3, "RPBE": null}, "spread_in_decades": 0.7}, {"celsius": 300, "log10_per_second": {"r²SCAN+rVV10": 5.7, "HSE06-D3(BJ)": 5.3, "rev-vdW-DF2": 5.8, "RPBE": null}, "spread_in_decades": 0.5}, {"celsius": 400, "log10_per_second": {"r²SCAN+rVV10": 6.8, "HSE06-D3(BJ)": 6.4, "rev-vdW-DF2": 6.9, "RPBE": null}, "spread_in_decades": 0.5}]}]}, "notes": ["HSE06-D3(BJ)'s values are less sure, since the program warned of the saddle (dispersion reference change)."], "states": {"about": "All of these are r²SCAN+rVV10's, unless a key names another method. An atom's number is its place in the cell, and a bonded neighbour is any atom within about 1.3 times the sum of the covalent radii, which at a saddle can be a mere contact. Energies count from the surface before the step, with any arriving gas far away. An imaginary wavenumber is from DFT's curvature along a direction that the optimiser's model gave, so its size is a lower limit. Stiff vibrations are the harmonic ones above 1300 cm⁻¹, of the atoms around the reacting bonds alone. Bader's charges are left out where their basins were doubtful, and on a slab with covalent bonds between like atoms, where their signs can mislead. Löwdin's are on another scale, and are too positive by the electrons that their orbitals miss, as their mean shows. Atoms' moments are Hirshfeld's. A slab's gap and edges are those of the whole thin slab at its k-points, surface states and underside included, so they aren't the material's own. Those points omit Γ, so they can overstate even the slab's gap, and serve only to compare states. Where a molecule has no bound empty level, its LUMO is a state of its box. The dipole is the whole cell's, and is positive where its positive end is on top.", "in_order": [{"state": "the surface before the step", "is": "a minimum", "lengths_Å": {"Si55–H79": 1.49}, "stiff_vibrations_per_cm": [2154, 2161], "bonded_neighbours_Å": {"Si55": "H79 1.49, Si42 2.36, Si47 2.36, Si54 2.41", "H79": "Si55 1.49"}, "loewdin_charges_e": {"Si55": 0.15, "H79": -0.04, "mean of all atoms": 0.04}, "gap_eV": {"r²SCAN+rVV10": 1.69, "HSE06-D3(BJ)": 2.12}, "band_edges_from_the_vacuum_eV": {"r²SCAN+rVV10": {"highest_filled": -5.24, "lowest_empty": -3.56}, "HSE06-D3(BJ)": {"highest_filled": -5.49, "lowest_empty": -3.37}}, "dipole_e_Å": 0.04}, {"state": "the arriving gas", "is": "a molecule of NiC₁₆H₃₄N₄", "lengths_Å": {"Ni81–N85": 1.97, "Ni81–N88": 2.01}, "stiff_vibrations_per_cm": [1323, 1332, 1463, 1533, 2940, 2955], "bonded_neighbours_Å": {"Ni81": "N112 1.97, N85 1.97, N88 2.01, N115 2.01", "N85": "C86 1.34, C83 1.45, Ni81 1.97", "N88": "C86 1.32, C89 1.44, Ni81 2.01"}, "loewdin_charges_e": {"Ni81": 1.14, "N85": -0.48, "N88": -0.44, "mean of all atoms": 0.04}, "moments_muB": {"molecule": 2.0, "Ni81": 1.64}, "homo_lumo_gap_eV": {"r²SCAN+rVV10": 1.86, "HSE06-D3(BJ)": 3.66}}, {"state": "the adsorbed complex", "is": "a minimum off the path, the lowest that was found with the gas whole, which may lie at another site", "energy_eV": -1.07, "lengths_Å": {"Ni81–N85": 1.91, "Ni81–N88": 1.93, "Ni81–H78": 2.67, "Ni81–Si54": 3.87}, "stiff_vibrations_per_cm": [1338, 1347, 1474, 1510, 2175, 2199, 2987, 3007], "bonded_neighbours_Å": {"Si54": "H78 1.49, Si46 2.36, Si45 2.36, Si55 2.40", "H78": "Si54 1.49", "Ni81": "N112 1.90, N85 1.91, N115 1.92, N88 1.93, C86 2.33, C113 2.35", "N85": "C86 1.33, C83 1.45, Ni81 1.91", "N88": "C86 1.33, C89 1.45, Ni81 1.93"}, "loewdin_charges_e": {"Si54": 0.15, "H78": -0.05, "Ni81": 0.84, "N85": -0.39, "N88": -0.41, "mean of all atoms": 0.03}, "gap_eV": {"r²SCAN+rVV10": 0.49, "HSE06-D3(BJ)": 1.73}, "dipole_e_Å": 0.39}, {"state": "the path's start", "is": "a minimum", "energy_eV": -0.87, "lengths_Å": {"H79–N85": 2.74, "Ni81–Si55": 3.69, "Si55–H79": 1.49, "Ni81–N85": 2.23, "Ni81–N88": 1.91}}, {"state": "the saddle", "is": "a saddle", "energy_eV": -0.3, "lengths_Å": {"H79–N85": 1.69, "Ni81–Si55": 2.8, "Si55–H79": 1.63, "Ni81–N85": 2.89, "Ni81–N88": 1.96}, "angles_deg": {"Si55–H79–N85": 161, "Ni81–N85–H79": 50, "H79–Si55–Ni81": 52, "N85–Ni81–Si55": 70, "N88–Ni81–Si55": 103}, "imaginary_wavenumber_per_cm": 460, "stiff_vibrations_per_cm": [1334, 1356, 1417, 1535, 1971, 2986, 3014], "bonded_neighbours_Å": {"Si55": "H79 1.63, Si42 2.37, Si47 2.38, Si54 2.39, Ni81 2.80", "H79": "Si55 1.63", "Ni81": "H78 1.81, N88 1.96, N115 1.97, N112 2.06, Si54 2.66, Si55 2.80", "N85": "C86 1.31, C83 1.45", "N88": "C86 1.34, C89 1.46, Ni81 1.96"}, "loewdin_charges_e": {"Si55": -0.02, "H79": 0.04, "Ni81": 1.15, "N85": -0.37, "N88": -0.46, "mean of all atoms": 0.03}, "moments_muB": {"cell": 2.0, "Ni81": 1.52}, "gap_eV": {"r²SCAN+rVV10": 1.21, "HSE06-D3(BJ)": 1.95}, "dipole_e_Å": 0.37, "other_bonds_since_the_reactants": "Si54–Ni81 and H78–Ni81 formed"}, {"state": "the path's end", "is": "a minimum", "energy_eV": -1.3, "lengths_Å": {"H79–N85": 1.02, "Ni81–Si55": 2.54, "Si55–H79": 2.53, "Ni81–N85": 3.04, "Ni81–N88": 2.03}, "bonded_neighbours_Å": {"Si55": "Si54 2.38, Si42 2.38, Si47 2.38, Ni81 2.54", "H79": "N85 1.02", "Ni81": "H78 1.81, N115 2.00, N88 2.03, N112 2.11, Si55 2.54, Si54 2.60", "N85": "H79 1.02, C86 1.34, C83 1.46", "N88": "C86 1.31, C89 1.48, Ni81 2.03"}, "loewdin_charges_e": {"Si55": -0.3, "H79": 0.28, "Ni81": 1.09, "N85": -0.29, "N88": -0.4, "mean of all atoms": 0.03}, "moments_muB": {"cell": 2.0, "Ni81": 1.45}, "gap_eV": {"r²SCAN+rVV10": 1.03, "HSE06-D3(BJ)": 1.81}, "dipole_e_Å": 0.74, "other_bonds_since_the_reactants": "Si54–Ni81 and H78–Ni81 formed"}, {"state": "the surface after the step", "is": "a minimum", "lengths_Å": {"Ni81–Si55": 2.26}, "stiff_vibrations_per_cm": [1397, 1646], "bonded_neighbours_Å": {"Si55": "Ni81 2.26, Si54 2.31, Si47 2.34, Si42 2.35", "Ni81": "H78 1.58, N115 1.89, N112 1.97, Si55 2.26, Si54 2.34, C113 2.30"}, "loewdin_charges_e": {"Si55": -0.11, "Ni81": 0.73, "mean of all atoms": 0.04}, "gap_eV": {"r²SCAN+rVV10": 1.44, "HSE06-D3(BJ)": 1.95}, "band_edges_from_the_vacuum_eV": {"r²SCAN+rVV10": {"highest_filled": -4.4, "lowest_empty": -2.96}, "HSE06-D3(BJ)": {"highest_filled": -4.76, "lowest_empty": -2.8}}, "dipole_e_Å": 0.44, "other_bonds_since_the_reactants": "Si54–Ni81 and H78–Ni81 formed"}, {"state": "the leaving gas", "is": "a molecule of C₈H₁₈N₂", "lengths_Å": {"H79–N85": 1.01}, "stiff_vibrations_per_cm": [1349, 1366, 1512, 1670, 2943, 3055, 3607], "bonded_neighbours_Å": {"H79": "N85 1.01", "N85": "H79 1.01, C86 1.37, C83 1.46", "N88": "C86 1.28, C89 1.45"}, "loewdin_charges_e": {"H79": 0.31, "N85": -0.34, "N88": -0.37, "mean of all atoms": 0.04}, "homo_lumo_gap_eV": {"r²SCAN+rVV10": 4.92, "HSE06-D3(BJ)": 5.2}}]}, "structures": {"about": "Positions in Å of the reacting groups and the atoms that hold them, with the vacuum along +z. The slab is periodic in its plane, so two bonded atoms may be printed a cell apart. The minima and saddles are r²SCAN+rVV10's.", "the path's start": "Si42 6.87 9.43 13.73; Si47 9.59 12.16 13.72; Si54 10.36 8.66 14.93; Si55 8.67 10.36 14.93; H78 10.71 8.30 16.33; H79 8.33 10.72 16.33; Ni81 9.50 9.53 18.44; C82 5.66 10.89 17.38; C83 5.94 9.93 18.53; C84 5.73 10.60 19.89; N85 7.27 9.35 18.46; C86 7.50 8.09 18.72; C87 6.46 7.05 19.05; N88 8.81 7.76 18.66; C89 9.26 6.45 19.10; C90 9.57 6.46 20.60; C91 10.47 6.01 18.30; H92 6.38 11.70 17.34; H93 4.66 11.32 17.50; H94 5.69 10.36 16.42; H95 5.19 9.13 18.44; H96 4.72 11.03 19.96; H97 5.85 9.87 20.70; H98 6.45 11.40 20.04; H99 6.70 6.55 19.99; H100 5.46 7.47 19.14; H101 6.43 6.28 18.27; H102 8.46 5.71 18.92; H103 9.93 5.48 20.93; H104 10.35 7.20 20.80; H105 8.69 6.73 21.19; H106 11.29 6.70 18.48; H107 10.80 5.01 18.61; H108 10.26 5.99 17.23; C109 13.37 8.19 17.44; C110 13.04 9.13 18.60; C111 13.23 8.42 19.94; N112 11.70 9.69 18.49; C113 11.49 10.95 18.79; C114 12.59 11.90 19.21; N115 10.19 11.30 18.70; C116 9.75 12.64 19.08; C117 8.50 13.02 18.32; C118 9.52 12.72 20.59; H119 14.36 7.75 17.58; H120 12.66 7.38 17.35; H121 13.38 8.73 16.49; H122 13.78 9.94 18.55; H123 13.00 9.10 20.77; H124 12.56 7.56 20.02; H125 14.26 8.07 20.06; H126 13.20 11.45 19.98; H127 13.24 12.12 18.36; H128 12.20 12.84 19.59; H129 10.53 13.36 18.80; H130 8.66 12.97 17.24; H131 8.19 14.04 18.58; H132 7.69 12.34 18.58; H133 8.76 11.99 20.88; H134 10.43 12.49 21.15; H135 9.17 13.72 20.88", "the saddle": "Si42 6.91 9.43 13.73; Si47 9.56 12.14 13.81; Si54 10.35 8.67 14.85; Si55 8.65 10.33 15.06; H78 10.75 8.25 16.26; H79 8.10 10.24 16.59; Ni81 10.06 9.52 17.34; C82 5.48 11.09 16.97; C83 5.87 10.19 18.13; C84 5.71 10.92 19.47; N85 7.24 9.73 17.95; C86 7.63 8.55 18.38; C87 6.69 7.60 19.09; N88 8.89 8.16 18.13; C89 9.38 6.95 18.79; C90 9.86 7.28 20.21; C91 10.49 6.26 18.01; H92 6.21 11.88 16.82; H93 4.51 11.56 17.16; H94 5.40 10.52 16.04; H95 5.17 9.35 18.12; H96 4.67 11.22 19.62; H97 6.01 10.28 20.30; H98 6.34 11.81 19.49; H99 7.12 7.23 20.02; H100 5.74 8.07 19.33; H101 6.48 6.73 18.46; H102 8.56 6.22 18.86; H103 10.27 6.40 20.71; H104 10.64 8.05 20.15; H105 9.05 7.68 20.82; H106 11.37 6.89 17.96; H107 10.77 5.33 18.50; H108 10.17 6.03 16.99; C109 13.64 8.21 17.19; C110 13.25 9.08 18.38; C111 13.38 8.29 19.69; N112 11.92 9.65 18.22; C113 11.65 10.89 18.57; C114 12.62 11.78 19.28; N115 10.43 11.27 18.17; C116 9.80 12.46 18.73; C117 8.63 12.91 17.87; C118 9.32 12.18 20.16; H119 14.57 7.68 17.39; H120 12.88 7.46 16.99; H121 13.77 8.81 16.29; H122 13.97 9.90 18.42; H123 13.05 8.88 20.54; H124 12.78 7.38 19.65; H125 14.42 8.00 19.85; H126 13.16 11.23 20.06; H127 13.36 12.15 18.57; H128 12.14 12.64 19.74; H129 10.53 13.28 18.75; H130 8.95 13.14 16.85; H131 8.16 13.80 18.29; H132 7.90 12.10 17.82; H133 8.62 11.34 20.15; H134 10.16 11.91 20.81; H135 8.82 13.05 20.59", "the path's end": "Si42 6.94 9.46 13.78; Si47 9.55 12.11 13.78; Si54 10.32 8.70 14.80; Si55 8.66 10.37 15.15; H78 10.70 8.30 16.23; H79 7.59 10.22 17.43; Ni81 9.91 9.59 17.21; C82 5.25 11.00 17.08; C83 5.65 10.20 18.31; C84 5.50 11.03 19.59; N85 7.02 9.73 18.13; C86 7.53 8.57 18.55; C87 6.62 7.69 19.37; N88 8.76 8.24 18.21; C89 9.30 7.00 18.81; C90 9.83 7.31 20.21; C91 10.38 6.36 17.97; H92 6.01 11.76 16.85; H93 4.31 11.52 17.26; H94 5.14 10.36 16.21; H95 4.99 9.33 18.37; H96 4.46 11.28 19.75; H97 5.87 10.49 20.46; H98 6.07 11.96 19.51; H99 7.16 7.09 20.10; H100 5.89 8.29 19.91; H101 6.08 7.01 18.71; H102 8.49 6.27 18.87; H103 10.28 6.43 20.66; H104 10.58 8.10 20.14; H105 9.04 7.67 20.88; H106 11.26 7.00 17.93; H107 10.67 5.41 18.42; H108 10.04 6.17 16.95; C109 13.50 8.28 17.19; C110 13.10 9.14 18.38; C111 13.32 8.37 19.68; N112 11.74 9.64 18.26; C113 11.44 10.88 18.63; C114 12.42 11.78 19.33; N115 10.21 11.26 18.28; C116 9.64 12.50 18.77; C117 8.52 13.00 17.86; C118 9.12 12.32 20.20; H119 14.51 7.88 17.33; H120 12.83 7.42 17.07; H121 13.49 8.85 16.26; H122 13.79 10.00 18.39; H123 13.00 8.95 20.55; H124 12.74 7.44 19.68; H125 14.37 8.10 19.81; H126 13.02 11.23 20.04; H127 13.09 12.23 18.60; H128 11.92 12.59 19.86; H129 10.41 13.28 18.76; H130 8.86 13.11 16.83; H131 8.16 13.97 18.22; H132 7.68 12.31 17.87; H133 8.37 11.53 20.21; H134 9.93 12.03 20.88; H135 8.67 13.24 20.58"}, "notes_on_the_results": {"doubts": ["Another proposed path, which might be lower, came to nothing in DFT. The path has a hump, at which no saddle was found.", "The total spin changes between the path's end and the products apart. The crossing between the spin states wasn't calculated, and may lie higher or slow the step.", "The total spin changes between the reactants apart and the adsorbed complex. The crossing between the spin states wasn't calculated, and may lie higher or slow the step.", "In the saddle the molecule comes within 2.2 Å of its periodic image, so the values are those of a crowded layer."]}, "run_times": ["search for the step's paths with the learned potential PET-MAD and D3(BJ) (135 atoms): 14,185 s on 16 vCPUs (AMD EPYC).", "first guesses at the step's saddles with the learned potential PET-MAD and D3(BJ) (135 atoms): 931 s on 16 vCPUs (AMD EPYC).", "searches for saddles and their ends with a learned potential, and not DFT, 3 runs (135 atoms): 28 to 167 s each on one shared H100.", "turning groups about their bonds, with no energies: 5 s on 4 vCPUs (AMD EPYC).", "relaxations with a learned potential, and not DFT, 2 runs (107 to 135 atoms): 24 to 60 s each on one shared H100.", "checks of the proposed structures with the learned potential PET-MAD and D3(BJ), 2 runs (135 atoms): 180 to 569 s each on 8 vCPUs (AMD EPYC, Intel Xeon).", "r²SCAN+rVV10 relaxation in our DFT code, with the learned potential PET-MAD choosing the steps, 12 runs (80 to 135 atoms): 33 to 1,376 s each on 16 vCPUs (AMD EPYC, Intel Xeon).", "r²SCAN+rVV10 single point in our DFT code, with a search for lower electronic states, 13 runs (80 to 135 atoms): 61 to 610 s each on 16 vCPUs (AMD EPYC, AMD EPYC 9755, Intel Xeon, Intel Xeon 6975P-C).", "r²SCAN+rVV10 relaxation of a molecule in our DFT code, with the learned potential PET-MAD choosing the steps (55 atoms): 309 s on 16 vCPUs (AMD EPYC).", "r²SCAN+rVV10 single point of a molecule in our DFT code, with a search for lower electronic states (55 atoms): 67 s on 16 vCPUs (AMD EPYC).", "r²SCAN+rVV10 search for saddles and their ends in our DFT code, with the learned potential PET-MAD choosing the steps (135 atoms): 19,280 s on 16 vCPUs (AMD EPYC).", "search for the lowest product with the learned potential PET-MAD and D3(BJ) (135 atoms): 714 s on 16 vCPUs (Intel Xeon).", "r²SCAN+rVV10 relaxation of a molecule in our DFT code, with the learned potential PET-MAD choosing the steps, 2 runs (28 atoms): 67 to 73 s each on 8 vCPUs (AMD EPYC).", "r²SCAN+rVV10 single point of a molecule in our DFT code, with a search for lower electronic states, 2 runs (28 atoms): 52 to 55 s each on 8 vCPUs (AMD EPYC).", "rev-vdW-DF2 single point in our DFT code, with a search for lower electronic states, 2 runs (80 to 107 atoms): 32 to 75 s each on 16 vCPUs (AMD EPYC, Intel Xeon).", "RPBE single point in our DFT code, with a search for lower electronic states, 2 runs (80 to 107 atoms): 24 to 84 s each on 16 vCPUs (AMD EPYC, Intel Xeon).", "HSE06-D3(BJ) single point in our DFT code, with a search for lower electronic states (107 atoms): 1,320 s on 16 vCPUs (Intel Xeon 6975P-C).", "ωB97M-V single point in our DFT code, with a search for lower electronic states (107 atoms): 7,413 s on 16 vCPUs (Intel Xeon).", "rev-vdW-DF2 single point of a molecule in our DFT code, with a search for lower electronic states (55 atoms): 86 s on 16 vCPUs (AMD EPYC 9755).", "RPBE single point of a molecule in our DFT code, with a search for lower electronic states (55 atoms): 72 s on 16 vCPUs (Intel Xeon).", "HSE06-D3(BJ) single point of a molecule in our DFT code, with a search for lower electronic states (55 atoms): 309 s on 16 vCPUs (Intel Xeon).", "rev-vdW-DF2 single point of a molecule in our DFT code, with a search for lower electronic states (28 atoms): 28 s on 8 vCPUs (AMD EPYC).", "RPBE single point of a molecule in our DFT code, with a search for lower electronic states (28 atoms): 18 s on 8 vCPUs (Intel Xeon).", "HSE06-D3(BJ) single point of a molecule in our DFT code, with a search for lower electronic states (28 atoms): 17 s on one H100.", "HSE06-D3(BJ) single point in our DFT code, with a search for lower electronic states (80 atoms): 20 s on one H200.", "rev-vdW-DF2 single points on 4 structures in our DFT code, with a search for lower electronic states (135 atoms): 560 s on 16 vCPUs (Intel Xeon 6975P-C).", "RPBE single points on 4 structures in our DFT code, with a search for lower electronic states (135 atoms): 282 s on 16 vCPUs (AMD EPYC).", "a run of our DFT code that needed more memory (135 atoms): 6,363 s on 16 vCPUs (Intel Xeon Platinum 8488C).", "HSE06-D3(BJ) single points on 4 structures in our DFT code, with a search for lower electronic states (135 atoms): 155 s on one H100.", "r²SCAN+rVV10 force constants by finite differences in our DFT code, 6 runs (55 to 135 atoms): 232 to 3,915 s each on 16 vCPUs (AMD EPYC, Intel Xeon, Intel Xeon 6975P-C).", "r²SCAN+rVV10 force constants by finite differences in our DFT code (28 atoms): 390 s on 8 vCPUs (AMD EPYC)."]}